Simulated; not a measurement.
{"formula": "TiTaIn2", "space_group": "P4/mmm", "property": "magnetic moments under pressure", "method": {"name": "r²SCAN, from cells of slightly less and more volume with the shape and atoms relaxed, at 0 K", "program": "dft", "known_error": "In our tests of r²SCAN on three strongly magnetic metals, the net moment's fall with pressure was within 12% of the measured one in two of them, but three times too small in YFe₂, and in 29 crystals whose d ln m/d ln V was 1 or more, another meta-GGA found no magnetic order in half, and typically differed by a factor of two in the rest."}, "notes": ["The values leave out spin–orbit coupling."], "caution": "The crystal's structure or ground state is in some doubt; see the notes after the results.", "values": {"log_moment_slope_with_log_volume": 4.83, "hydrostatic_bulk_modulus_GPa": 116}, "structure": {"cell": {"a": 2.949, "c": 8.836}, "sites": [["Ti", "1a", 0, 0, 0], ["Ta", "1b", 0, 0, 0.5], ["In", "2h", 0.5, 0.5, 0.2476]], "relaxed_in": "r²SCAN", "starting_structure": "a guess, made by putting other elements into a known structure and scaling its cell"}, "ground_state": {"method": "r²SCAN", "program": "dft", "energy_above_hull_meV_per_atom": 126, "magnetic_order": "antiferromagnetic"}, "notes_on_the_results": {"notes": ["With 2% less and more volume (steps of 0.02 in ln V), and the shape and atoms relaxed, in the same magnetic order, the pressure changes by +2.43 and −2.21 GPa, which is a bulk modulus of 116 GPa. Each 1% of volume changes a by 0.31% and c by 0.39%.", "The integral of the spin density's size, which is 0.29 μB per atom, changes by −9.89% when squeezed and by +9.42% when stretched, so d ln m/d ln V is 4.83.", "The remaining notes are on the crystal's structure and ground state.", "Only some starts reach its moments, and DFT often gives such a metal moments that the real one lacks, so this one's may not be real."]}, "run_times": {"this_property": ["r²SCAN relaxation in a fixed cell, 7 runs (8 atoms, 576 k-points, spin-polarised): from 12 s (2 steps) to 24 s (3 steps) on 16 vCPUs (Intel Xeon), summing to 1.9 min."]}}